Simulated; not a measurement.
{"formula": "V4O7F5", "space_group": "P1", "property": "refractive index and optical absorption", "method": {"name": "r²SCAN+U by independent particles, moved to HSE06's gap, without excitons, local fields, phonons or spin–orbit coupling", "program": "dft", "known_error": "We have no test on magnets, and in our tests on 54 other crystals with direct gaps over 1.2 eV, it missed the refractive index measured below the gap by 3% on average."}, "notes": ["HSE06 can hold up moments and open a false gap in a compound that is really a metal, as many with one d electron or a mixed valence are.", "The onsets share the error of HSE06's gap. In our tests on seven magnetic oxides of Ti or V, HSE06's gap was 0.9 to 2.2 eV wider than the measured one.", "The remaining notes are on the crystal's structure and ground state.", "r²SCAN+U can choose the wrong magnetic order, or give one to a crystal that really has none.", "A U can give moments to a compound with one d electron that really has none, as it does the metal SrVO₃, and VO₂, whose ions really pair."], "caution": "Some of these results are doubtful; see the notes after them.", "values": {"refractive_index_at_long_wavelengths": 2.14, "electronic_permittivity": 4.6, "refractive_index_at_589_nm": 2.31, "refractive_index_at_589_nm_by_polarisation": {"at 45° from b": 2.19, "at 27° from a": 2.25, "at 57° from c": 2.48}, "birefringence_at_long_wavelengths": 0.195, "birefringence_at_589_nm": 0.29, "abbe_number": null, "onset_of_direct_absorption_at_1_per_μm_eV": 2.49, "onset_above_band_gap_eV": 0.05, "onset_of_direct_absorption_at_10_per_μm_eV": 2.97, "direct_absorption_at_589_nm_per_μm": 0, "efficiency_of_an_ideal_solar_cell_0.5_μm_thick_by_direct_absorption_percent": 12.6}, "structure": {"cell": {"a": 5.171, "b": 5.237, "c": 8.94, "alpha": 73.81, "beta": 73.83, "gamma": 61.07}, "sites": [["V", "1a", 0, 0, 0], ["V", "1a", 0.1705, 0.2544, 0.2457], ["V", "1a", 0.4104, 0.4808, 0.5059], ["V", "1a", 0.7015, 0.6982, 0.7583], ["O", "1a", 0.0231, 0.578, 0.1436], ["O", "1a", 0.0482, 0.0552, 0.1835], ["O", "1a", 0.0695, 0.62, 0.6076], ["O", "1a", 0.358, 0.8264, 0.9271], ["O", "1a", 0.3758, 0.3618, 0.3641], ["O", "1a", 0.5649, 0.569, 0.6731], ["O", "1a", 0.9008, 0.3412, 0.9], ["F", "1a", 0.424, 0.8248, 0.3939], ["F", "1a", 0.5353, 0.1069, 0.6435], ["F", "1a", 0.5434, 0.1171, 0.1173], ["F", "1a", 0.8632, 0.8806, 0.8694], ["F", "1a", 0.8871, 0.3026, 0.4299]], "relaxed_in": "r²SCAN+U (U = 1 eV on V)", "starting_structure": "a calculated one from the Materials Project"}, "ground_state": {"method": "r²SCAN+U", "program": "dft", "energy_above_hull_meV_per_atom": 7, "magnetic_order": "antiferromagnetic"}, "notes_on_the_results": {"notes": ["Every transition is moved up by 1.24 eV, which makes the least direct gap 2.46 eV, as in HSE06. The band gap in HSE06 is 2.44 eV, and without phonons nothing is absorbed between the two.", "The transition across r²SCAN+U's least direct gap is weak: its Kane energy 2|p|²/m is 0.01 eV, as a mean over polarisations. No transition at that point up to 3.0 eV higher has a mean Kane energy of 1 eV.", "Some polarisation reaches 1 per μm at 2.47 eV, and at 3.83 eV all of them do, a spread of 1.36 eV. The first polarisation lies at 40° from c and the last at 41° from a, 63° apart.", "Up to 9 eV, the mean ε₂, smoothed by 0.1 eV, has peaks of 2.9 at 3.1 eV, 1.1 at 3.7 eV and 7.0 at 5.8 eV.", "The mean index rises by 0.2739 from 656 to 486 nm, for an Abbe number of 4.8, which doesn't count, since the crystal absorbs at or near those wavelengths.", "Sunlight (AM1.5G) offers 7.0 mA/cm² above the band gap of 2.44 eV, of which a film 500 nm thick on a mirror, with no reflection at its front, absorbs 6.4. With only the radiative loss of a perfect absorber with that gap, a film's efficiency would be 12.6%. That is as uncertain as the absorption near the edge.", "The shift exceeds the gap that it corrects, so the strength of the absorption near the edge is uncertain. Where that absorption is strong, the index is uncertain too, even at long wavelengths. In a magnet one shift for all transitions is crude, and those within an ion's own shell, which colour many such crystals, are missing."]}, "run_times": {"this_property": ["HSE06 single point with band energies (32 atoms, 16 k-points, bands at 3 k-points, spin-polarised): 2.0 min on 16 vCPUs (AMD EPYC).", "r²SCAN+U single point with independent-particle optics, 2 runs (32 atoms, 96 k-points, spin-polarised): 1.9 min (1 k-point for the optics, 81 empty bands) and 67 min (129 empty bands, k·p interpolation between the k-points) on 16 vCPUs (AMD EPYC).", "Together these used 19 vCPU-hours."]}}